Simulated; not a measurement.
{"formula": "Cs2LiAuCl6", "space_group": "I4/mmm", "property": "Mössbauer parameters", "of": {"nucleus": "197Au"}, "method": {"name": "r²SCAN+rVV10", "program": "dft", "known_error": "Those of linear gold(I) were 11 to 38% too small, and those of square-planar gold(III) up to 1.9 mm/s off, most of all where the measured one is near zero."}, "notes": ["Spin–orbit coupling is left out, which can move the gradients at and beside Au. In our tests it moved some heavy elements' by next to nothing, and Bi's in Bi₂Se₃ by over half.", "The remaining notes are on the crystal's structure and ground state.", "In our tests on compounds of Rh, Ir, Pd, Pt or Au with oxygen or a halogen, the gap in r²SCAN+rVV10 was typically 30 to 50% narrower than HSE06's, which may itself be too wide."], "structure": {"cell": {"a": 7.166, "c": 10.841}, "sites": [["Cs", "4d", 0, 0.5, 0.25], ["Li", "2a", 0, 0, 0], ["Au", "2b", 0, 0, 0.5], ["Cl", "4e", 0, 0, 0.2078], ["Cl", "8h", 0.2723, 0.2723, 0]], "relaxed_in": "r²SCAN+rVV10", "starting_structure": "a calculated one from the Open Quantum Materials Database"}, "values": {"sites": {"Au": {"isomer_shift_mm_per_s": null, "quadrupole_splitting_mm_per_s": -1.38, "Vzz_1e21_V_per_m2": -13.0, "asymmetry": 0, "Vzz_axis": "along c"}}}, "ground_state": {"method": "r²SCAN+rVV10", "program": "dft", "energy_above_hull_meV_per_atom": 14, "magnetic_order": "none"}, "notes_on_the_results": {"notes": ["The parameters are for atoms at rest. Velocities are for the γ ray of 77.3 keV. The splitting has the sign of eQVzz, for the ground level's tabulated quadrupole moment Q of +547 mb (Stone, IAEA, INDC(NDS)-0833, 2021).", "At Au the isomer shift comes out as −0.30 mm/s.", "By Löwdin's projections in the DFT code, Au's d orbitals hold 9.24 electrons, and dxy + dx²−y² − (dxz + dyz)/2 − dz² is −0.61, with z along the axis of Vzz. These counts move charge from anions to cations, so they compare only between sites with like neighbours, and to about 0.03 electron. A positive imbalance makes Vzz more positive, but uneven p orbitals, which aren't counted, often outweigh it.", "The isomer shift is against a source in Pt, from the density at the nucleus by a straight line that is fitted to the measured shifts of 12 sites. It misses those by nearly a fifth of their range, so the shift isn't given as a value."]}, "run_times": {"this_property": ["r²SCAN+rVV10 single point with electric field gradients (10 atoms, 144 k-points): 18 s on 4 vCPUs (Intel Xeon).", "r²SCAN+rVV10 single point (10 atoms, 144 k-points): 27 s on 4 vCPUs (Intel Xeon).", "Together these used 3.0 vCPU-minutes."]}}